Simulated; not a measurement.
{"formula": "Hf3Zr3FeSn2", "space_group": "P-62m", "property": "magnetic ground state among collinear orders", "method": {"name": "r²SCAN", "program": "dft", "known_error": "On metals of V to Ni other than oxides and halides in our tests, it told rightly whether a magnet has a net moment or is an antiferromagnet in 82 of 96, made strong magnets' net moments 14% too large on average, and gave moments to 13 of 22 that have no magnetic order. Its competing phases and elements may have used any of our builds. Put on one zero, their energies agreed within 0.13 meV per atom in nine of ten, but about one magnetic run in fifty ended in another state."}, "notes": ["The moments are spins alone, and a site's is that within a sphere whose radius is about 0.4 of its atom's shortest bond.", "The values with spin–orbit coupling rest on a further run, with no atom moved and the spins started along c. All the others leave it out.", "Moments that are too large can reverse the polarisation's sign, as they do in iron.", "r²SCAN puts the magnetic metals Cr, Fe and Co too low in energy beside many of their compounds, so one that has been made can seem unstable, most of all where that element is among its competing phases.", "In our tests r²SCAN made most magnetic metals' net moments too large, a few by over half. A weak moment can be several times too large, and even a large one may not be real."], "caution": "Some of these results are doubtful; see the notes after them.", "values": {"magnetic_order": "ferromagnetic", "kind_of_order_is_decided_in_this_method": false, "net_moment_μB_per_formula_unit": 0.96, "magnetisation_T": 0.059, "site_moments_μB": {"Zr": -0.12, "Fe": 1.64}, "spin_polarisation_at_fermi_level_percent": -13, "with_spin_orbit": {"sizes_of_spin_moments_μB": {"Fe": 1.64}, "net_spin_moment_μB_per_formula_unit": 1.07}, "without_it_on_the_same_k_points": {"sizes_of_spin_moments_μB": {"Fe": 1.66}, "net_spin_moment_μB_per_formula_unit": 1.09}, "list_of_orders": [{"order": "parallel spins", "energy_meV_per_magnetic_atom": 0}, {"order": "spins opposed in none of the Fe–Fe pairs at 3.41 Å and 2/3 at 8.02 Å", "energy_meV_per_magnetic_atom": 5.9}, {"order": "spins opposed in half of the Fe–Fe pairs at 3.41 Å and 2/3 at 8.02 Å", "energy_meV_per_magnetic_atom": 70}, {"order": "spins opposed in half of the Fe–Fe pairs at 3.41 Å and none at 8.02 Å", "energy_meV_per_magnetic_atom": 73}, {"order": "spins opposed in all of the Fe–Fe pairs at 3.41 Å and none at 8.02 Å (1.2 μB on Fe)", "energy_meV_per_magnetic_atom": 100}]}, "structure": {"cell": {"a": 7.998, "c": 3.428}, "sites": [["Hf", "3f", 0.3878, 0, 0], ["Zr", "3g", 0.7542, 0, 0.5], ["Fe", "1a", 0, 0, 0], ["Sn", "2d", "1/3", "2/3", 0.5]], "relaxed_in": "r²SCAN", "starting_structure": "a calculated one from the Open Quantum Materials Database"}, "ground_state": {"method": "r²SCAN", "program": "dft", "energy_above_hull_meV_per_atom": 92}, "notes_on_the_results": {"notes": ["By their coarse meshes of k-points, the list's energies can be several meV off.", "The polarisation is averaged over about 0.1 eV, and is negative since it favours the minority spin.", "The magnetic order is undecided, since the lowest states are too close to rank with confidence. One of them has opposed spins and no net moment, and the values are for another.", "No state is clearly lower than this one, of those found from 11 collinear starts. The list's distances and energies, per Fe, are from rougher runs with fewer k-points, on the structure relaxed from parallel spins. With the two compared states relaxed and with the full k-points, the best other state lies 0.2 meV per Fe lower. That is so slight that parallel spins are shown by convention. The list leaves out further states, from +103 up."]}}